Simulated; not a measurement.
{"formula": "Mg2CdZnO4", "space_group": "I-42m", "property": "point defect", "of": {"defect": "Mg vacancy"}, "method": {"name": "HSE06 supercell at one k-point, with the atoms held where r²SCAN left them after a search in PBEsol, and corrected for its size", "program": "VASP 6.6.1, with our DFT code for the band gap and the permittivities, and pydefect 0.10.1 for the correction", "known_error": "This sort of defect wasn't checked systematically, but donors' levels deeper than 0.1 eV were 0.3 eV from measured ones on average, and anion vacancies' 0.5 eV; it binds localised holes less deeply than our study in r²SCAN, by up to 2 eV in the widest gaps."}, "notes": ["Charges from +4 to −2 were calculated, in a supercell of 80 atoms whose images lie 10.4 Å apart. There, at one mean-value k-point, away from Γ, VASP relaxed 44 defect structures with PBEsol, and then, with r²SCAN, the best at each charge that the defect held. A relaxation stops, often at its first step in the second functional, once it is predicted to gain under 4 meV more in the first or 8 meV in the second, and that gain is counted. One that runs out of steps may have up to 50 meV left. The size correction (after Kumagai and Oba) uses a static permittivity of 7.2 to 7.5 by axis.", "The remaining notes are on the crystal's structure and ground state.", "The gap of an oxide of Zn, Cd, In or tetravalent Sn in r²SCAN is often half the real one."], "caution": "Some of these results are doubtful; see the notes after them.", "values": {"stable_charges": null, "transition_levels": null}, "structure": {"cell": {"a": 4.707, "c": 9.241}, "sites": [["Mg", "4d", 0, 0.5, 0.25], ["Cd", "2a", 0, 0, 0], ["Zn", "2b", 0, 0, 0.5], ["O", "8i", 0.2304, 0.2304, 0.3649]], "relaxed_in": "r²SCAN", "starting_structure": "a calculated one from the Alexandria database"}, "ground_state": {"method": "r²SCAN", "program": "our DFT code", "energy_above_hull_meV_per_atom": 99, "magnetic_order": "none"}, "notes_on_the_results": {"notes": ["VASP then ran HSE06 on five of the defect's structures and on the perfect cell, with the atoms held. Those are the states that were stable in r²SCAN or might become so, and the hybrid hasn't tested any other charge. The valence-band top is the perfect cell's highest level, moved by r²SCAN's step from its k-point to the true top, and the gap of 3.0 eV is HSE06's by our DFT code.", "Its levels in HSE06 aren't settled, since not every run finished soundly.", "Counting from the valence-band top, the study from r²SCAN's energies, in the same gap, has (+2/−1) unsettled at 0.64 eV; (−1/−2) at 2.05 eV. That study's energy at a charge of −1 isn't plain r²SCAN's, whose self-interaction tends to spread a carrier. The trapped hole's energy is taken from its orbital, as calculated in the same structure without that carrier.", "These further numbers aren't settled. By HSE06's own states, at +2, 0, −1 and −2, (+2/0) lies 0.61 eV above the valence-band top, (0/−1) lies 0.91 eV above the valence-band top and (−1/−2) lies 1.34 eV below the conduction-band bottom."]}, "run_times": {"this_property": ["Our DFT code, r²SCAN single point (8 atoms, 5×5×5 k-mesh): 4 s on 4 vCPUs (AMD EPYC 9R45).", "Our DFT code, HSE06 single point with band energies (8 atoms, 5×5×5 k-mesh, bands at 1 k-point): 26 s on 16 vCPUs (Intel Xeon).", "Our DFT code, r²SCAN single point with band energies (8 atoms, 6×6×6 k-mesh, bands at 4 k-points): 7 s on 4 vCPUs (Intel Xeon).", "Our DFT code, r²SCAN DFPT Γ-point phonons, permittivity and Born charges with their ground state (8 atoms, 128 k-points, further k-points of its own for the field's response): 39 s on 4 vCPUs (AMD EPYC).", "pydefect, finite-size charge corrections, 55 runs: 1 to 3 s each on 4 vCPUs, summing to 2.1 min.", "Its runs, timed or not, include those on the perfect crystal, and the semilocal search for the defect's structures."]}}